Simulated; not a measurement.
{"formula": "MnFeAlS4", "space_group": "P4_122", "property": "band gap", "method": {"name": "HSE06, without phonons or spin–orbit coupling", "program": "dft", "known_error": "In our tests on 44 magnetic insulators of 3d metals, HSE06 missed the measured gap, mostly an edge of absorption, by 0.7 eV on average, and was usually too wide."}, "notes": ["HSE06 can open a false gap in a magnetic chalcogenide, pnictide or intermetallic compound of V, Cr, Fe, Co or Ni that is really a metal, or make a real gap far too wide: in one of our tests three times the measured one.", "The remaining notes are on the crystal's structure and ground state.", "r²SCAN's large moments can open a gap in a chalcogenide or pnictide of Fe, Co or Ni that is really a metal, as FeSe is, though a real gap may also be over twice as wide.", "r²SCAN can choose the wrong magnetic order, or give one to a crystal that really has none."], "structure": {"cell": {"a": 7.162, "c": 10.089}, "sites": [["Mn", "4c", 0.2527, 0.2527, 0.375], ["Fe", "4a", 0, 0.2439, 0], ["Al", "4b", 0.5, 0.2495, 0], ["S", "8d", 0.0167, 0.2537, 0.7563], ["S", "8d", 0.2522, 0.4793, 0.9887]], "relaxed_in": "r²SCAN", "starting_structure": "a calculated one from the Open Quantum Materials Database"}, "values": {"band_gap_eV": 1.13, "gap_type": "direct", "valence_top_at": "Γ", "conduction_bottom_at": "Γ", "least_direct_gap_eV": 1.13}, "ground_state": {"method": "r²SCAN", "program": "dft", "energy_above_hull_meV_per_atom": 35, "band_gap_eV": 0.06, "magnetic_order": "ferrimagnetic"}, "notes_on_the_results": {"notes": ["Both edges belong to the spin of the positive moments."]}, "run_times": {"this_property": ["HSE06 single point with band energies (28 atoms, 18 k-points, bands at 5 k-points, spin-polarised): 92 s on 16 vCPUs (AMD EPYC)."]}}